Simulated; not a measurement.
{"formula": "Sr2Ir4Ga3Sn", "space_group": "P-4m2", "property": "orbital make-up of the electronic states", "method": {"name": "r²SCAN, with Löwdin's projections of the states", "program": "our DFT code", "known_error": "In our tests on 61 crystals, our DFT code and VASP agreed within 0.05 eV on a centre and 1 point on a share nine times in ten, but another choice of orbitals often changes a share by 10 to 60% of itself, and typically moves a centre by 0.1 eV, or by 0.3 for an early metal's d and 0.7 for a metal's p."}, "notes": ["Our DFT code projects the states on free atoms' orbitals, made orthogonal by Löwdin's method, and our own script averages over energy, so counts and shares are approximate.", "A shell's centre is the mean energy of the middle 80% of its filled states, over all its element's atoms, and its marks are the means around their 10% and 90% points. Its count includes its share of the bonds, so a formally empty shell has one too.", "Energies are from the Fermi level, and states are counted down to −12 eV, or −17 for Ga 4s, Ga 4p, Sn 5s and Sn 5p. A shell may have gaps between its marks, so its centre is a mean and needn't be a level. Weight in a distant band can pull a mark far out, and the centre too.", "Densities of states are of both spins, and are converged to about 5%, except beside narrow peaks and in dips. Those at the Fermi level are averaged over about 0.1 eV, so beside a steep edge they take in its tail.", "The rest of the states lies in shells that aren't named, such as most elements' outer s, or in no orbital, as between the atoms. Most metals' empty p shells aren't projected on, so their neighbours' counts and shares take in part of that weight.", "The empty d shell of Sr is projected on for the shares, and not for the counts.", "The d shell of Sr is wide enough to take in part of the neighbours' states, so its weight at the Fermi level can be too high.", "These states are calculated without spin–orbit coupling, which would split Ir 5d and Sn 5p."], "values": {"filled_shells": {"Ir 5d": {"electrons_per_atom": 8.3, "centre_eV": -2.33, "lower_mark_eV": -4.3, "upper_mark_eV": -1.0}, "Ga 4s": {"electrons_per_atom": 1.3, "centre_eV": -6.81, "lower_mark_eV": -8.6, "upper_mark_eV": -2.6}, "Ga 4p": {"electrons_per_atom": 2.3, "centre_eV": -3.15, "lower_mark_eV": -6.0, "upper_mark_eV": -0.8}, "Sn 5s": {"electrons_per_atom": 1.4, "centre_eV": -8.09, "lower_mark_eV": -10.0, "upper_mark_eV": -2.8}, "Sn 5p": {"electrons_per_atom": 2.6, "centre_eV": -3.91, "lower_mark_eV": -7.1, "upper_mark_eV": -0.9}}, "states_at_the_fermi_level_per_eV_per_atom": 0.4, "mean_states_per_eV_per_atom_in_ranges_from_the_fermi_level": {"−1.5 to 0 eV": 0.67, "−0.3 to 0 eV": 0.43, "0 to 0.3 eV": 0.41, "0 to 1.5 eV": 0.39}, "shares_at_the_fermi_level_percent": {"Ir 5d": 41, "Ga 4p": 22, "Sr 4d": 12, "Sn 5p": 9, "Ga 4s": 5, "Sn 5s": 1, "the rest": 9}, "states_at_the_fermi_level_per_eV_per_atom_of_its_element": {"Sr 4d": 0.25, "Ir 5d": 0.41, "Ga 4s": 0.062, "Ga 4p": 0.3, "Sn 5s": 0.049, "Sn 5p": 0.35}}, "structure": {"cell": {"a": 4.36, "c": 10.42}, "sites": [["Sr", "2g", 0, 0.5, 0.234], ["Ir", "1a", 0, 0, 0], ["Ir", "1b", 0.5, 0.5, 0], ["Ir", "2g", 0, 0.5, 0.636], ["Ga", "1c", 0.5, 0.5, 0.5], ["Ga", "2g", 0, 0.5, 0.881], ["Sn", "1d", 0, 0, 0.5]], "relaxed_in": "r²SCAN", "starting_structure": "a calculated one from the Alexandria database"}, "ground_state": {"method": "r²SCAN", "program": "our DFT code", "energy_above_hull_meV_per_atom": 53, "magnetic_order": "none"}, "notes_on_the_results": {"notes": ["Within 1.5 eV of the Fermi level the density of states, per eV and atom and averaged over about 0.1 eV, is highest (1.09) at −1.30 eV. Within 1.5 eV of the Fermi level it is lowest (0.36) at +0.75 eV."]}, "run_times": {"this_property": ["Our DFT code, r²SCAN single point with density of states, 2 runs (10 atoms, 256 k-points, 1,575-point k-mesh for the density of states): 28 to 39 s each on 16 vCPUs (AMD EPYC).", "Of these, the runs added for the analysis of the shells (methods run: r²SCAN) used 7.5 vCPU-minutes.", "Of these, the runs added for the analysis of the Fermi level (methods run: r²SCAN) used 10 vCPU-minutes.", "A calculation may also rest on runs that weren't added for it."]}}